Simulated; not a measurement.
{"step": "HCHO* → CH2* + O*", "covered_by": "acac*, 3 in the cell, or 1.9 a nm²", "abbreviations": {"acac": "acetylacetonate, C5H7O2"}, "face": "Rh(111)", "about": "Part of a network of reactions for the thermal atomic layer deposition of Rh on itself. The slab was cut from the crystal at rev-vdW-DF2's lattice (a = 3.811 Å), and is 6.6 Å thick, with its lowest 50% of atoms held. In rev-vdW-DF2's tests of this slab with Cl, CO and an adatom, a finer k-mesh than the energies' moved an energy of adsorption by up to 0.01 eV (0.6%), a wider cell (where the site was the same) by 0.04 eV (2.1%), and more held layers by 0.06 eV (3.0%), where the percentages are of those energies' mean size. The clean slab has no moment in rev-vdW-DF2, but r²SCAN+rVV10 has a magnetic state that is 3 meV an atom lower, which isn't used.", "method": "Plane-wave PAW DFT in our DFT code. rev-vdW-DF2 made the structures and vibrations, from starts that learned potentials proposed, and r²SCAN+rVV10, optB88-vdW and RPBE are single points on those structures. optB88-vdW is close kin to rev-vdW-DF2, so their agreement shows little. RPBE has no dispersion, so it binds large fragments too weakly, to the slab and to each other. A star marks what is adsorbed. Energies are electronic, with no zero-point energy unless they say so. PET-MAD ran with D3 dispersion. The slab is Rh100, with its lowest 50 atoms held, in a cell of 1.57 nm² by 25 Å, with a dipole correction. Its k-mesh is 2×2 shifted for structures and 3×3 for energies, which are extrapolated from a Gaussian smearing of 0.2 eV. Each energy had a search for lower electronic states. rev-vdW-DF2's also tested for a magnet, and the other methods have spin only where it found one. In a bond or a structure the slab's atoms are marked (s) and the layer's (l), and z is from the slab's highest atom under the layer alone. Atoms count as bonded within 1.22 times the sum of their covalent radii plus 0.1 Å, and hollows of different stacking aren't told apart. Wavenumbers are with the slab held still, so by the reduced mass the stretch of a bond to one of its atoms is too low, by up to about half where that atom is much the lighter. The layer is held still too, so the stretch of a heavy atom's bond to one of its light atoms can be several times too low. The layer's copies are spectators, and whatever the equation names is added to them. Every structure has that same count, which stay whole on the slab but are arranged anew, and its energy is taken against the layer alone, as its own search arranged it, which needn't be the lowest way. What is added can squeeze the spectators into the rest of a small cell, which can cost more than on a wide face at this coverage. Only a metal atom that is added, bare or in a complex, may bond to spectators, and not if one of its ligands is their like. Any other bond to one counts as another species, and so as another step. Whether such a layer would form, or last at a process's temperature, isn't tested here. Each reactant and product is at its lowest found, in a cell of its own with the whole layer.", "the_layer_alone_in_rev-vdW-DF2": {"copies_by_their_bonds": {"C to 1 Rh (×3); O to 1 Rh; O to 2 Rh": 3}}, "search": "The learned potential PET-MAD began 18 scans and 40 guesses with the bonds half made, tried tops in 112 further arrangements of the spectators, and refined the lowest. DFT tried 3 of its lowest paths, and a lower one may exist. Moves between sites, of the spectators too, are taken to be faster than the step.", "known_errors": ["Against 15 barriers of small molecules on Ru, Rh, Ir and NiAl, derived from measurements (three are those of functionals that match molecular beams, one of them RPBE), the mean absolute error was 0.41 eV (46% of the mean size) in rev-vdW-DF2, 0.50 (55%) in r²SCAN+rVV10, 0.35 (39%) in optB88-vdW and 0.16 (18%) in RPBE. On average rev-vdW-DF2 put the 7 from the gas 0.56 eV (77%) too low, the 5 splittings on the surface 0.29 eV (31%) too low and the 3 recombinations 0.28 eV (22%) too high. In rev-vdW-DF2, 29 differences between them of over 0.2 eV (0.87 on average) were 58% off, and 86% had the right sign. So rev-vdW-DF2 missed our pass mark (0.2 eV and 25%, with differences under 50% off and 85% right in sign). RPBE met it. Trends between faces are barely tested. No measured case had a halogen, a precursor or a large ligand, or was on Mo or a silicide.", "That check is of clean faces. Among spectators only two values were checked, water's binding among O on Ru and CO's barrier to burning among O on Rh (with 0.44 of a layer, against the measured 0.5), and the mean absolute error was 0.18 eV (20% of the mean size) in rev-vdW-DF2, 0.33 (37%) in r²SCAN+rVV10, 0.18 (21%) in optB88-vdW and 0.27 (30%) in RPBE. These are too few for a pass.", "A lower arrangement may exist. A fragment that is no step's reactant has seldom had such a start.", "Of 161 random states and tops on covered faces, a search twice as long from another seed found one lower by over 0.1 eV for 29 (18%), by 1.12 eV at most, and only a higher one for 25. It found one for 1 of the 2 that had none.", "In 14 random cases with no spin in the narrower cells, VASP's r²SCAN+rVV10 gave the saddles' heights over their two ends within 0.008 eV of this program's on average (1.0% of their mean size), and 0.04 eV at worst."], "outcome": "The top is a saddle that was converged on DFT's forces, with a negative curvature along its mode. DFT relaxations from its two sides gave the structures before and after it. Those could stop at 0.05 eV/Å, so either may be a shelf and no true minimum.", "top_above_the_reactants_eV": {"covered": {"rev-vdW-DF2": 1.11, "r²SCAN+rVV10": 1.17, "optB88-vdW": 1.08, "RPBE": 1.15, "range": "0.09 eV, 8% of their mean size (0.09 eV without RPBE)"}, "clean": {"rev-vdW-DF2": 1.1, "r²SCAN+rVV10": 1.14, "optB88-vdW": 1.08, "RPBE": 1.13}}, "top_above_the_free_molecule_eV": {"covered": {"rev-vdW-DF2": -0.01, "r²SCAN+rVV10": -0.2, "optB88-vdW": -0.07, "RPBE": 0.94, "range": "1.14 eV, 374% of their mean size (0.19 eV without RPBE)", "signs": "differ, but only by RPBE's"}, "clean": {"rev-vdW-DF2": -0.03, "r²SCAN+rVV10": -0.25, "optB88-vdW": -0.03, "RPBE": 0.78}}, "top_above_the_products_eV": {"covered": {"rev-vdW-DF2": 1.28, "r²SCAN+rVV10": 1.44, "optB88-vdW": 1.13, "RPBE": 1.02, "range": "0.42 eV, 34% of their mean size (0.31 eV without RPBE)"}, "clean": {"rev-vdW-DF2": 1.43, "r²SCAN+rVV10": 1.58, "optB88-vdW": 1.32, "RPBE": 1.35}}, "reaction_energy_eV": {"covered": {"rev-vdW-DF2": -0.17, "r²SCAN+rVV10": -0.28, "optB88-vdW": -0.05, "RPBE": 0.13, "range": "0.41 eV, 260% of their mean size (0.23 eV without RPBE)", "signs": "differ, but only by RPBE's"}, "clean": {"rev-vdW-DF2": -0.33, "r²SCAN+rVV10": -0.43, "optB88-vdW": -0.24, "RPBE": -0.23}}, "rise_of_the_top_from_the_clean_face_eV": {"rev-vdW-DF2": 0.02, "r²SCAN+rVV10": 0.05, "optB88-vdW": -0.04, "RPBE": 0.15, "range": "0.19 eV, of values near zero (0.09 eV without RPBE)", "signs": "differ"}, "rates": {"about": "By transition-state theory, at kT/h over the highest in free energy of the top and the two sides, with no tunnelling, diffusion or count of equivalent paths. Where two fragments meet, a constant is per site, and is to be multiplied by both coverages. The adsorbate's atoms vibrate harmonically on a rigid slab, with imaginary modes and those under 50 cm⁻¹ raised to that, which understates the entropy of what is loosely bound. They leave out the layer's own vibrations and the entropy of its arrangements.", "°C": [200, 300, 400], "forward": {"rev-vdW-DF2_zero_point_change_to_the_top_eV": -0.07, "rev-vdW-DF2_prefactor_over_the_top_at_300_°C_per_s": "8.9e+12", "log10_rate_constant_per_s": {"rev-vdW-DF2": [1.8, 3.8, 5.2], "r²SCAN+rVV10": [1.2, 3.3, 4.8], "optB88-vdW": [2.2, 4.1, 5.5], "RPBE": [1.4, 3.5, 4.9], "range": [1.0, 0.8, 0.7], "range_without_RPBE": [1.0, 0.8, 0.7]}}, "backward": {"rev-vdW-DF2_zero_point_change_to_the_top_eV": 0.04, "rev-vdW-DF2_prefactor_over_the_top_at_300_°C_per_s": "1.0e+13", "log10_rate_constant_per_s": {"rev-vdW-DF2": [-1.2, 1.3, 3.1], "r²SCAN+rVV10": [-2.9, -0.1, 1.9], "optB88-vdW": [0.5, 2.7, 4.3], "RPBE": [1.6, 3.6, 5.0], "range": [4.5, 3.7, 3.1], "range_without_RPBE": [3.4, 2.8, 2.4]}}, "from_the_gas": {"about": "Of an ideal gas that is trapped at every collision, and then either leaves or takes this step, on 15 sites a nm². It assumes a free way to where the path begins, which may be a ready hole in the layer, so the real chance may be orders of magnitude lower.", "collisions_per_site_and_s_at_10_Pa": [15000.0, 13000.0, 12000.0], "log10_chance_per_collision_if_the_way_in_is_free": {"rev-vdW-DF2": [-4.3, -4.2, -4.1], "r²SCAN+rVV10": [-2.3, -2.5, -2.7], "optB88-vdW": [-3.6, -3.7, -3.6], "RPBE": [-14.4, -12.5, -11.2], "range": [12.1, 10.0, 8.5], "range_without_RPBE": [2.0, 1.7, 1.4]}}}, "in_rev-vdW-DF2": {"apart": {"HCHO*": "C to 1 Rh; O to 2 Rh", "CH2*": "C to 3 Rh; H to 1 Rh", "O*": "O to 3 Rh"}, "along_the_path": {"before": {"eV_against_the_top_on_the_structures_mesh": -1.09, "parting_C1–O4_Å": 1.39, "bonded": "C to 1 Rh; O to 2 Rh"}, "top": {"eV_against_the_top_on_the_structures_mesh": 0.0, "parting_C1–O4_Å": 2.08, "bonded": "C to 1 Rh; O to 3 Rh"}, "after": {"eV_against_the_top_on_the_structures_mesh": -0.43, "parting_C1–O4_Å": 3.12, "bonded": "C to 1 Rh; O to 3 Rh"}}, "at_the_top": {"bonds_to_the_slab_Å": {"C1–Rh(s)": [1.91], "O4–Rh(s)": [2.0, 2.04, 2.39]}, "own_bonds_Å": {"C1–H2": 1.1, "C1–H3": 1.1}, "bader_charge_e": -0.68, "bader_charges_e": {"C1": -0.08, "H2": 0.07, "H3": 0.1, "O4": -0.76}, "work_function_eV": {"the_layer_alone": 4.37, "with_it": 4.32}, "wavenumbers_cm-1": "411i 168 175 317 467 590 613 693 925 1308 2961 3071", "to_the_nearest_spectators_Å": ["H3–O(l) 2.31", "O4–H(l) 2.45", "C1–H(l) 3.22"], "structure_Å": "C1 0.00 0.00 1.77; H2 -0.34 0.88 2.34; H3 0.49 -0.79 2.36; O4 1.79 0.94 1.28; Rh(s) -0.62 -0.40 0.01; Rh(s) 2.12 -0.41 -0.16; Rh(s) 0.74 1.91 -0.16; Rh(s) 3.43 1.91 -0.16; O(l) 0.88 -3.02 1.90; H(l) 2.26 2.87 2.71; H(l) -3.13 -0.07 2.51"}}, "notes": ["Some of the clean face's values are from a cell of another width."], "doubts": ["The barrier to getting through the layer from the gas has no estimate here, and may be what limits this step."], "run_times": ["a search for a fragment's layers with the learned potential PET-MAD (226 atoms): 5,466 s on 16 vCPUs (AMD EPYC).", "anneals by molecular dynamics, and relaxations with a learned potential, and not DFT (142 atoms): 129 s on one shared H100.", "relaxations with a learned potential, and not DFT (142 atoms): 2 s on one shared H100.", "rev-vdW-DF2 relaxation of a slab in our DFT code, 4 runs (142 atoms): 173 to 250 s each on 16 vCPUs (AMD EPYC).", "a run of our DFT code that needed more memory (142 atoms): 953 s on 16 vCPUs (AMD EPYC).", "rev-vdW-DF2 single point on a slab in our DFT code, with a search for lower electronic states (142 atoms): 484 s on 32 vCPUs (AMD EPYC).", "a search for a fragment's poses with the learned potential PET-MAD (104 atoms): 152 s on 16 vCPUs (Intel Xeon).", "a search for a step's saddles with the learned potential PET-MAD, 2 runs (104 to 146 atoms): 1,740 to 2,129 s each on 16 vCPUs (AMD EPYC).", "a search for a fragment's poses among spectators with the learned potential PET-MAD (146 atoms): 814 s on 16 vCPUs (Intel Xeon).", "rev-vdW-DF2 search for a saddle and its ends in our DFT code, with the learned potential PET-MAD choosing the steps (146 atoms): 1,759 s on 16 vCPUs (AMD EPYC).", "rev-vdW-DF2 single point on a slab in our DFT code, with a search for lower electronic states, 3 runs (142 to 146 atoms): 87 to 1,033 s each on 16 vCPUs (AMD EPYC).", "r²SCAN+rVV10 single point on a slab in our DFT code, with a search for lower electronic states, 2 runs (142 to 146 atoms): 516 to 599 s each on 16 vCPUs (AMD EPYC).", "optB88-vdW single point on a slab in our DFT code, with a search for lower electronic states, 2 runs (142 to 146 atoms): 153 to 156 s each on 16 vCPUs (AMD EPYC).", "RPBE single point on a slab in our DFT code, with a search for lower electronic states, 2 runs (142 to 146 atoms): 103 to 143 s each on 16 vCPUs (AMD EPYC).", "rev-vdW-DF2 force constants of an adsorbate by finite differences in our DFT code (146 atoms): 1,322 s on 16 vCPUs (Intel Xeon)."]}